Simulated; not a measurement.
{"formula": "Sc3Au2Zn2", "space_group": "Cmmm", "property": "orbital make-up of the electronic states", "method": {"name": "r²SCAN, with Löwdin's projections of the states", "program": "our DFT code", "known_error": "In our tests on 61 crystals, our DFT code and VASP agreed within 0.05 eV on a centre and 1 point on a share nine times in ten, but another choice of orbitals often changes a share by 10 to 60% of itself, and typically moves a centre by 0.1 eV, or by 0.3 for an early metal's d and 0.7 for a metal's p."}, "notes": ["Our DFT code projects the states on free atoms' orbitals, made orthogonal by Löwdin's method, and our own script averages over energy, so counts and shares are approximate.", "A shell's centre is the mean energy of the middle 80% of its filled states, over all its element's atoms, and its marks are the means around their 10% and 90% points. Its count includes its share of the bonds, so a formally empty shell has one too.", "In our tests against measurement (in arXiv:1505.05245 and arXiv:2007.11150), r²SCAN put the d states of Zn and Cd 1.6 to 3.2 eV too high.", "Energies are from the Fermi level, and states are counted down to −12 eV, or −17 for Sc 3d and Zn 3d. A shell may have gaps between its marks, so its centre is a mean and needn't be a level. Weight in a distant band can pull a mark far out, and the centre too.", "Densities of states are of both spins, and are converged to about 5%, except beside narrow peaks and in dips. Those at the Fermi level are averaged over about 0.1 eV, so beside a steep edge they take in its tail.", "The rest of the states lies in shells that aren't named, such as most elements' outer s, or in no orbital, as between the atoms. Most metals' empty p shells aren't projected on, so their neighbours' counts and shares take in part of that weight.", "The d shell of Sc is wide enough to take in part of the neighbours' states, so its weight in the filled states and at the Fermi level can be too high.", "These states are calculated without spin–orbit coupling, which would split Au 5d."], "structure": {"cell": {"a": 4.039, "b": 19.349, "c": 3.275}, "sites": [["Sc", "2a", 0, 0, 0], ["Sc", "4i", 0, 0.1585, 0], ["Au", "4j", 0, 0.4224, 0.5], ["Zn", "4j", 0, 0.284, 0.5]], "relaxed_in": "r²SCAN", "starting_structure": "a calculated one from the Alexandria database"}, "values": {"filled_shells": {"Sc 3d": {"electrons_per_atom": 2.0, "centre_eV": -1.96, "lower_mark_eV": -5.6, "upper_mark_eV": -0.2}, "Au 5d": {"electrons_per_atom": 9.6, "centre_eV": -5.04, "lower_mark_eV": -5.8, "upper_mark_eV": -4.0}, "Zn 3d": {"electrons_per_atom": 9.9, "centre_eV": -7.59, "lower_mark_eV": -8.1, "upper_mark_eV": -7.1}}, "states_at_the_fermi_level_per_eV_per_atom": 0.8, "mean_states_per_eV_per_atom_in_ranges_from_the_fermi_level": {"−1.5 to 0 eV": 0.57, "−0.3 to 0 eV": 0.63, "0 to 0.3 eV": 0.97, "0 to 1.5 eV": 0.83}, "shares_at_the_fermi_level_percent": {"Sc 3d": 70, "Au 5d": 5, "Zn 3d": 1, "the rest": 25}, "states_at_the_fermi_level_per_eV_per_atom_of_its_element": {"Sc 3d": 1.31, "Au 5d": 0.13, "Zn 3d": 0.023}}, "ground_state": {"method": "r²SCAN", "program": "our DFT code", "energy_above_hull_meV_per_atom": 98, "magnetic_order": "none"}, "notes_on_the_results": {"notes": ["Within 1.5 eV of the Fermi level the density of states, per eV and atom and averaged over about 0.1 eV, is highest (1.16) at +0.40 eV. It stays above half of that from −0.18 to +1.48 eV. Within 1.5 eV of the Fermi level it is lowest (0.44) at −1.30 eV."]}, "run_times": {"this_property": ["Our DFT code, r²SCAN single point with density of states (7 atoms, 891 k-points, 5,780-point k-mesh for the density of states): 51 s on 16 vCPUs (Intel Xeon)."]}}